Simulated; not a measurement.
{"formula": "PrTiGe", "space_group": "P4/nmm", "property": "vacancy", "of": {"defect": "Ge vacancy", "charge": 0}, "method": {"name": "r²SCAN supercell, relaxed in a fixed cell", "program": "our DFT code", "known_error": "In 25 pure metals the vacancy's energy was 0.3 eV from the measured one on average and up to 1.1 eV off; no alloy or metallic compound was checked, and of magnetic compounds only two oxides, whose O vacancies were 0.3 and 0.9 eV too high."}, "notes": ["The remaining notes are on the crystal's structure and ground state.", "Pr is calculated as trivalent, with its 4f electrons held in the core, so their moment and levels are left out. Its PAW file is pslibrary's, regenerated with an added f projector that was set by agreement with VASP.", "r²SCAN can give a metal moments that are too large, or that the real one lacks, and can choose the wrong order."], "caution": "The crystal's structure or ground state is in some doubt; see the notes after the results.", "values": {"formation_energy_with_its_atom_put_in_its_element_eV": null, "element_as": null, "change_of_net_moment_without_4f_moments_muB": null}, "structure": {"origin_choice": 2, "cell": {"a": 4.127, "c": 8.15}, "sites": [["Pr", "2c", 0.25, 0.25, 0.3485], ["Ti", "2a", 0.75, 0.25, 0], ["Ge", "2c", 0.25, 0.25, 0.7816]], "relaxed_in": "r²SCAN", "starting_structure": "a measured one from the Crystallography Open Database"}, "ground_state": {"method": "r²SCAN", "program": "our DFT code", "energy_above_hull_meV_per_atom": 5, "magnetic_order_without_4f_moments": "antiferromagnetic"}, "notes_on_the_results": {"notes": ["Its energy isn't settled. The crystal itself has a lower form, into which the defect lets it relax. With the atom put back, the supercell of 48 atoms relaxes to 10 meV per atom under the crystal, or 0.46 eV in all. There Ti has moved furthest, by 0.01 Å, and to within 0.1 Å the space group is Pmma. In a metal, so small a gain may come from the sampling of k-points. In a supercell of 48 atoms that repeats every 10.0 Å, the calculation gave 3.55 eV for the vacancy on Ge, against Ge (space group Fd-3m). The cell's net moment changed by 0.42 μB. A lone vacancy's energy in this crystal may be very different, so nothing here counts as a value. A learned potential (PET-OMat) gave DFT its first guess.", "The remaining notes are on the crystal's structure and ground state.", "The crystal lies 5 meV per atom above another structure of this formula, one built by analogy in space group I4/mmm.", "In its magnetic order, a distortion shifts atoms by up to 0.06 Å, which is averaged out in the structure that is given."]}, "run_times": {"this_property": ["The learned potential PET-OMat, relaxations of a supercell with a vacancy (47 atoms, 2 defect positions): 32 s on 16 vCPUs (AMD EPYC).", "Our DFT code, r²SCAN relaxation in a fixed cell, 3 runs (16 k-points, spin-polarised): from 79 s (48 atoms, 5 steps) to 1.9 min (47 atoms, 4 steps) on 16 vCPUs (Intel Xeon), summing to 5.1 min.", "Our DFT code, r²SCAN single point, 6 runs (spin-polarised): from 48 s (24 atoms, 32 k-points) to 10 min (47 atoms, 128 k-points) on 16 vCPUs (Intel Xeon), summing to 26 min.", "Together these used 8.5 vCPU-hours.", "Its runs, timed or not, include those on the perfect crystal, but not any shared ones behind its element's energy."]}}